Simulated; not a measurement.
{"title": "The residual resistivity of Al3Sc (L12) with Ta on sites of Sc, 5.8 for each 100 of all its sites, which is 23% of its Sc sites", "composition, at.%": {"Sc": 19.2, "Al": 75.0, "Ta": 5.8}, "the perfect crystal": "Al3Sc (L12), Pm-3m (221)", "series": ["The residual resistivity of Al3Sc (L12) with Ta on sites of Sc", "The residual resistivity of Al3Sc (L12) with defects, about 6 for each 100 of all the crystal's sites", "The residual resistivity of aluminides with Ta on sites of the other element, about 6 for each 100 of all the crystal's sites"], "method": "The Kubo–Greenwood formula, summed by our own script on the levels and velocities of plane-wave PAW DFT in VASP 6.6.1, in r²SCAN, PBEsol and LDA, all on structures that PBEsol relaxed at 400 eV on 2×2×2 k-points. Each method has one self-consistent run on each cell, on 8 other inequivalent k-points, at 400 eV, with a Gaussian smearing of 0.1 eV and the PBE PAW datasets Al, Sc_sv and Ta. The runs have no spin, and no moments were tried. A periodic cell conducts perfectly by itself, so each one's conductivity, as a mean over directions, was summed with an added scattering rate η of 0.1 to 0.5 eV (a Lorentzian's half width), and fitted to 1/(ρ + aη) + cη. The result is the cells' mean ρ, and the extrapolation is our own. The atoms are at rest, so it leaves out phonons, as well as grain boundaries, surfaces, spin–orbit coupling and localisation beyond the cell.", "structures found by": "Three supercells of different shapes each had 52 Sc and 156 Al sites. In each, 12 random Sc atoms were replaced by Ta. Each cell was shaken and relaxed on the learned potential PET-MAD, and PBEsol then relaxed its atoms and its cell. The disorder is frozen in, and wasn't annealed. We didn't calculate whether the crystal would hold so much, or would hold it in this form, so a real film may instead have other defects, clusters or a second phase.", "our tests": "We compared about 680 of our results with about 3 defects for each 100 sites, in PBEsol, with the dilute limit by another method and program, which they needn't match exactly. In hosts with ample carriers, about 530 defects with no spin gave a median of 0.99 times that limit, with four fifths between 0.78 and 1.22 times, and all between 0.3 and 2.5. Another 70 weak scatterers, whose limit is under 5 µΩ·cm, gave 0.8 to 2.3 times, and 34 that were run with spin 0.2 to 1.9. In semimetals and other hosts with few carriers, 46 gave 0.1 to 3.3 times. That leaves out the cases that we call unresolved and ten whose guests lay in another place, and no larger amount was compared. The functionals share these errors, so their spread is no bound on them.", "lab check": "This method narrowly passed its lab check on crystals. r²SCAN (or PBEsol, for three with moments) was off by a factor of 1.32 on average, where our limit for passing is 1.35, against the measured residual resistivities of 21 crystals with 2 to 26% of vacancies or solutes. It gave 0.6 to 1.3 times the measured value, but 3.5 times for one nitride whose perfect crystal is unstable. It put in the right order all ten pairs that differ only in amount, and whose measured values differ by over 20%. None had interstitials or exchanged atoms, and none was of NiAl, TiN, Ru, Mo, Rh or Ir.", "results": {"r²SCAN": {"the residual resistivity, in µΩ·cm": 26.7, "the same from each cell alone, µΩ·cm": [24.4, 25.4, 30.3], "the same from η of 0.2 to 0.6 eV, µΩ·cm": 30.1, "the same for the perfect crystal, which should give zero, µΩ·cm": 0.2, "states at the Fermi level, per eV and atom": 0.32, "the perfect crystal's states there": 0.29}, "PBEsol": {"the residual resistivity, in µΩ·cm": 24.8, "the same from each cell alone, µΩ·cm": [22.6, 23.6, 28.1], "the same from η of 0.2 to 0.6 eV, µΩ·cm": 28.1, "the same for the perfect crystal, which should give zero, µΩ·cm": 0.3, "states at the Fermi level, per eV and atom": 0.35, "the perfect crystal's states there": 0.31}, "LDA": {"the residual resistivity, in µΩ·cm": 24.4, "the same from each cell alone, µΩ·cm": [22.3, 23.4, 27.7], "the same from η of 0.2 to 0.6 eV, µΩ·cm": 27.8, "the same for the perfect crystal, which should give zero, µΩ·cm": 0.3, "states at the Fermi level, per eV and atom": 0.35, "the perfect crystal's states there": 0.31}}, "the methods' range, as % of their mean": 9, "the resistivity over the number of defects for each 100 of all the sites, µΩ·cm": {"r²SCAN": 4.6, "PBEsol": 4.3, "LDA": 4.2}, "each element's rough share of the states at the Fermi level within the atoms' spheres, in r²SCAN, %": {"Sc": 45, "Al": 28, "Ta": 28}, "the relaxed cells, in PBEsol": {"density, g/cm³": 3.94, "the perfect crystal's density, g/cm³": 3.09, "swelling over the perfect crystal with as many sites, % by volume (unsure by 0.5 points or more)": -2.2, "the largest principal strain of any cell against the perfect crystal, at equal volumes, % (unsure by up to 2 points)": 0.1, "rms move of the atoms from their sites, Å": 0.03, "shortest and typical distance from an atom of the first element to the nearest of the second, Å": {"Ta–Ta": [4.04, 4.13], "Ta–Sc": [3.97, 4.0], "Ta–Al": [2.78, 2.81], "Sc–Sc": [4.0, 4.03], "Sc–Al": [2.84, 2.85], "Al–Al": [2.77, 2.84]}}, "the first cell": {"vectors, Å": [[-0.003, 8.095, -12.145], [0.005, 12.143, 8.097], [16.166, 0.003, 0.006]], "atoms, Å": [["Al", 0.01, 10.13, -10.12], ["Al", 2.04, 8.1, -10.13], ["Al", 2.05, 2.01, -0.01], ["Al", 0.02, 6.08, -2.02], ["Al", 2.05, 4.05, -2.04], ["Al", 2.04, 6.06, -4.04], ["Al", 0.02, 6.07, 2.04], ["Al", 2.02, 4.06, 2.04], ["Al", 2.05, 6.09, 0.0], ["Al", 0.02, 10.14, -6.09], ["Al", 2.03, 8.11, -6.06], ["Al", 2.02, 10.14, -8.09], ["Al", 0.03, 10.14, -2.0], ["Al", 2.05, 8.1, -2.01], ["Al", 2.05, 10.15, -4.03], ["Al", 0.01, 10.15, 2.0], ["Al", 2.07, 8.09, 2.02], ["Al", 2.05, 10.1, -0.01], ["Al", 0.02, 10.12, 6.07], ["Al", 2.05, 16.17, -6.11], ["Al", 2.06, 10.1, 4.04], ["Al", 0.03, 14.14, -6.11], ["Al", 2.04, 12.16, -6.09], ["Al", 2.04, 14.16, -8.1], ["Al", 0.01, 14.15, -2.01], ["Al", 2.05, 12.13, -2.02], ["Al", 2.05, 14.13, -4.07], ["Al", 16.16, 14.13, 2.01], ["Al", 2.03, 12.12, 2.01], ["Al", 2.03, 14.16, -0.01], ["Al", 0.01, 2.02, -2.03], ["Al", 2.06, 12.14, 6.09], ["Al", 2.04, 14.17, 4.05], ["Al", 0.01, 18.21, -2.03], ["Al", 2.03, 16.18, -2.03], ["Al", 2.04, 18.23, -4.06], ["Al", 0.0, 6.07, -6.07], ["Al", 2.03, 4.04, -6.07], ["Al", 2.03, 6.07, -8.09], ["Al", 4.05, 10.11, -10.14], ["Al", 6.04, 8.11, -10.13], ["Al", 6.05, 2.04, -0.02], ["Al", 4.09, 6.05, -2.04], ["Al", 6.08, 4.06, -2.04], ["Al", 6.1, 6.04, -4.02], ["Al", 4.05, 6.11, 2.02], ["Al", 6.07, 4.06, 2.0], ["Al", 6.08, 6.06, -0.04], ["Al", 4.04, 10.15, -6.05], ["Al", 6.08, 8.08, -6.03], ["Al", 6.06, 10.12, -8.09], ["Al", 4.05, 10.12, -2.02], ["Al", 6.08, 8.06, -2.04], ["Al", 6.06, 10.12, -4.03], ["Al", 4.05, 10.07, 2.01], ["Al", 6.03, 8.09, 2.0], ["Al", 6.04, 10.09, -0.02], ["Al", 4.04, 10.12, 6.07], ["Al", 6.04, 16.19, -6.09], ["Al", 6.04, 10.11, 4.04], ["Al", 4.02, 14.15, -6.08], ["Al", 6.03, 12.14, -6.05], ["Al", 6.04, 6.09, 4.04], ["Al", 4.04, 14.15, -2.04], ["Al", 6.04, 12.12, -2.03], ["Al", 6.04, 14.15, -4.06], ["Al", 4.05, 14.18, 2.04], ["Al", 6.06, 12.14, 2.03], ["Al", 6.06, 14.17, 0.02], ["Al", 4.06, 2.04, -2.02], ["Al", 6.03, 12.18, 6.09], ["Al", 6.04, 14.21, 4.08], ["Al", 4.04, 18.23, -2.03], ["Al", 6.06, 16.2, -2.02], ["Al", 6.04, 18.24, -4.06], ["Al", 4.06, 6.05, -6.04], ["Al", 6.05, 4.06, -6.02], ["Al", 6.06, 6.07, -8.06], ["Al", 8.07, 10.13, -10.14], ["Al", 10.1, 8.1, -10.12], ["Al", 10.09, 2.04, -0.01], ["Al", 8.06, 6.04, -2.05], ["Al", 10.05, 4.06, -2.02], ["Al", 10.04, 6.08, -4.03], ["Al", 8.07, 6.07, 2.0], ["Al", 10.09, 4.05, 2.01], ["Al", 10.08, 6.06, -0.02], ["Al", 8.07, 10.11, -6.05], ["Al", 10.08, 8.09, -6.04], ["Al", 10.09, 10.12, -8.09], ["Al", 8.07, 10.1, -2.03], ["Al", 10.07, 8.08, -2.03], ["Al", 10.09, 10.11, -4.04], ["Al", 8.08, 10.13, 2.03], ["Al", 10.11, 8.12, 2.02], ["Al", 10.1, 10.13, 0.01], ["Al", 8.07, 10.12, 6.07], ["Al", 10.1, 16.2, -6.07], ["Al", 10.11, 10.14, 4.05], ["Al", 8.06, 14.17, -6.07], ["Al", 10.1, 12.14, -6.07], ["Al", 10.1, 6.08, 4.04], ["Al", 8.08, 14.17, -2.02], ["Al", 10.1, 12.15, -2.01], ["Al", 10.1, 14.17, -4.04], ["Al", 8.09, 14.17, 2.05], ["Al", 10.13, 12.15, 2.05], ["Al", 10.1, 14.16, 0.02], ["Al", 8.06, 2.07, -2.01], ["Al", 10.1, 12.16, 6.06], ["Al", 10.1, 14.16, 4.06], ["Al", 8.07, 18.21, -2.02], ["Al", 10.1, 16.18, -2.01], ["Al", 10.1, 18.21, -4.05], ["Al", 8.06, 6.08, -6.01], ["Al", 10.09, 4.04, -6.04], ["Al", 10.09, 6.07, -8.06], ["Al", 12.12, 10.12, -10.12], ["Al", 14.14, 8.1, -10.12], ["Al", 14.15, 2.03, 0.0], ["Al", 12.09, 6.07, -2.02], ["Al", 14.15, 4.05, -2.03], ["Al", 14.15, 6.08, -4.04], ["Al", 12.12, 6.07, 2.02], ["Al", 14.16, 4.05, 2.03], ["Al", 14.15, 6.08, 0.01], ["Al", 12.12, 10.13, -6.07], ["Al", 14.15, 8.11, -6.06], ["Al", 14.16, 10.13, -8.09], ["Al", 12.13, 10.14, -2.0], ["Al", 14.15, 8.12, -2.01], ["Al", 14.15, 10.13, -4.03], ["Al", 12.13, 10.18, 2.03], ["Al", 14.14, 8.14, 2.02], ["Al", 14.15, 10.19, 0.02], ["Al", 12.13, 10.13, 6.06], ["Al", 14.16, 16.19, -6.07], ["Al", 14.14, 10.16, 4.02], ["Al", 12.14, 14.17, -6.07], ["Al", 14.16, 12.15, -6.08], ["Al", 14.17, 6.06, 4.05], ["Al", 12.13, 14.15, -2.0], ["Al", 14.16, 12.15, -1.96], ["Al", 14.15, 14.16, -4.03], ["Al", 12.13, 14.11, 2.04], ["Al", 14.13, 12.14, 1.99], ["Al", 14.15, 14.1, 0.02], ["Al", 12.11, 2.02, -2.03], ["Al", 14.14, 12.14, 6.06], ["Al", 14.13, 14.13, 4.03], ["Al", 12.13, 18.21, -2.01], ["Al", 14.15, 16.17, -2.01], ["Al", 14.15, 18.21, -4.05], ["Al", 12.1, 6.07, -6.06], ["Al", 14.14, 16.15, 2.03], ["Al", 14.14, 6.07, -8.09], ["Sc", 0.01, 12.14, 8.09], ["Sc", 0.0, 4.03, -4.06], ["Sc", 0.03, 4.05, -0.01], ["Sc", 0.01, 8.1, -8.09], ["Sc", 0.02, 8.12, -4.03], ["Sc", 0.01, 8.1, 0.01], ["Sc", 0.01, 8.12, 4.03], ["Sc", 0.01, 12.15, -4.04], ["Sc", 0.04, 12.13, 4.05], ["Sc", 0.02, 16.17, -4.06], ["Sc", 0.01, 16.18, 0.0], ["Sc", 4.04, 4.07, 0.01], ["Sc", 4.05, 8.1, -8.06], ["Sc", 4.04, 8.1, -4.04], ["Sc", 4.06, 12.13, -8.13], ["Sc", 4.05, 12.15, 0.01], ["Sc", 4.05, 12.15, 4.04], ["Sc", 4.03, 16.18, -4.05], ["Sc", 4.05, 16.19, 0.0], ["Sc", 8.08, 12.15, 8.08], ["Sc", 8.06, 8.1, -8.09], ["Sc", 8.08, 8.11, 0.0], ["Sc", 8.08, 8.1, 4.04], ["Sc", 8.06, 12.15, -8.09], ["Sc", 8.08, 12.14, -4.04], ["Sc", 8.07, 12.14, 0.01], ["Sc", 8.05, 12.15, 4.06], ["Sc", 8.06, 16.2, -4.05], ["Sc", 8.08, 16.19, 0.02], ["Sc", 12.12, 0.01, 0.0], ["Sc", 12.11, 4.04, -4.05], ["Sc", 12.12, 4.05, -0.01], ["Sc", 12.11, 8.1, -8.08], ["Sc", 12.13, 8.11, -4.03], ["Sc", 12.11, 8.1, 0.0], ["Sc", 12.14, 8.1, 4.04], ["Sc", 12.11, 12.14, -8.1], ["Sc", 12.13, 12.14, -4.04], ["Sc", 12.14, 16.18, -4.04], ["Sc", 12.12, 16.18, 0.03], ["Ta", 0.01, 12.14, -8.12], ["Ta", 0.08, 12.14, 0.01], ["Ta", 4.04, 0.01, 0.01], ["Ta", 3.99, 4.04, -4.06], ["Ta", 4.05, 8.06, -0.04], ["Ta", 4.05, 8.1, 4.05], ["Ta", 4.05, 12.14, -4.04], ["Ta", 8.09, 4.01, -4.06], ["Ta", 8.09, 4.04, 0.04], ["Ta", 8.09, 8.15, -4.04], ["Ta", 12.06, 12.14, -0.02], ["Ta", 12.11, 12.16, 4.1]]}, "run_times": ["relaxations with the learned potential PET-MAD, and not DFT, 4 runs (208 atoms): 37 to 47 s each on 4 vCPUs (AMD EPYC, Intel Xeon).", "PBEsol relaxation, in VASP, 4 runs (208 atoms): 578 to 1,800 s each on 32 vCPUs (AMD EPYC).", "r²SCAN single point with optical matrix elements, in VASP, 6 runs (208 atoms): 1,644 to 3,272 s each on 32 vCPUs (AMD EPYC, Intel Xeon).", "PBEsol single point with optical matrix elements, in VASP, 6 runs (208 atoms): 1,026 to 2,300 s each on 32 vCPUs (AMD EPYC, Intel Xeon).", "LDA single point with optical matrix elements, in VASP, 6 runs (208 atoms): 1,036 to 3,413 s each on 32 vCPUs (AMD EPYC, Intel Xeon)."]}